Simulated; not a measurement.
{"formula": "Ga7AlAs8", "space_group": "F-43m", "property": "core-level binding energy in X-ray photoemission", "of": {"line": "As 3d5/2"}, "method": {"name": "HSE06 without the valence electrons' spin–orbit coupling, with a core electron taken out of one atom in a supercell of 64 atoms, and the valence electrons relaxed (ΔSCF)", "program": "dft", "known_error": "In our tests without moments, this calculation in HSE06 put 15 measured lines of elements past Ti too low by 0.4 to 2.8 eV, so only differences between one element's crystals should be set against measurements."}, "notes": ["The hole leaves the supercell charged. The DFT code adds 0.16 eV for its periodic images, with the electrons' permittivity of 11.1 that it gives in r²SCAN.", "Counted from the valence band's top, an energy tells as much of that top as of the atom's charge, and a spectrum that is counted from the Fermi level would lie higher.", "The sites of As are numbered as the structure lists them, and a value without a site is the mean over its atoms.", "The energies are the calculation's own, with no measured line to set their scale. In the supercell, the DFT code's search for a lower state of the electrons was off. Satellites, vibrations and surfaces are left out."], "values": {"binding_energy_from_the_valence_band_top_eV": 39.99, "binding_energy_from_the_valence_band_top_by_site_eV": {"As1": 39.98, "As2": 40.01}, "counted_from": "the valence band's top"}, "structure": {"cell": {"a": 11.337}, "sites": [["Ga", "4a", 0, 0, 0], ["Ga", "24g", 0.0002, 0.25, 0.25], ["Al", "4b", 0.5, 0.5, 0.5], ["As", "16e", 0.3751, 0.3751, 0.3751], ["As", "16e", 0.875, 0.875, 0.875]], "relaxed_in": "r²SCAN", "starting_structure": "an ordered model of a disordered alloy, made by putting other elements into a structure from the Materials Project or the Crystallography Open Database and relaxing it with the learned potential PET-OMat"}, "ground_state": {"method": "r²SCAN", "program": "dft", "energy_above_hull_meV_per_atom": 1, "magnetic_order": "none"}, "notes_on_the_results": {"notes": ["The same calculation in plain r²SCAN gives a mean of 41.09 eV. Part of that difference is the core's own, and alike in all of the element's crystals.", "The remaining notes are on the crystal's structure and ground state.", "At its size, the gap in r²SCAN is typically 20 to 40% too narrow, by our tests, and can be under half the real one."]}, "run_times": {"this_property": ["HSE06 single point (16 atoms, 32 k-points): 45 s on 16 vCPUs (AMD EPYC).", "r²SCAN DFPT permittivity and Born charges with their ground state (16 atoms, 5×5×5 k-mesh, further k-points of its own for the field's response): 51 s on 16 vCPUs (AMD EPYC).", "pydefect, image-charge correction: 2 s on 4 vCPUs (AMD EPYC).", "HSE06 ΔSCF core-level binding energy from a ground state and a spin-polarised core-hole run, 2 runs (64 atoms, 2×2×2 k-mesh): 19 to 52 min each on 32 vCPUs.", "r²SCAN single point (16 atoms, 32 k-points): 11 s on 4 vCPUs (AMD EPYC).", "r²SCAN ΔSCF core-level binding energy from a ground state and a spin-polarised core-hole run, 2 runs (64 atoms, 2×2×2 k-mesh): 1.9 to 2.2 min each on 16 vCPUs (AMD EPYC).", "Together these used 40 vCPU-hours."]}}